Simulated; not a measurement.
{"formula": "Cr2ZrTaO8", "space_group": "Cmmm", "property": "surface energy and work function", "of": {"face": "(0 1 0)", "termination": "2 O, with Cr2ZrTaO4 at 1.32 Å beneath it as cut"}, "method": {"name": "r²SCAN on a slab", "program": "dft", "known_error": "In our r²SCAN tests on four faces of Fe and Ni, work functions were 0.25 to 1.0 eV too low, and Fe's mean surface energy matched measurement; other magnets' are untested."}, "notes": ["The slab was started in the crystal's magnetic order, and no other was tried at the face.", "The surface stress is rough: in our test on one face of a metal, it went from 0.8 to 1.9 N/m with the mesh and the thickness.", "The moments are sizes, for each element's outermost atoms, however deep those lie. Each is within a sphere whose radius is about 0.4 of its atom's shortest bond, so a change in that bond at the face changes the value by that alone.", "The cut breaks 9.9 Cr–O (1.95 Å) bonds per nm², for the two new faces together.", "The slab's atoms weren't shaken in DFT, so any distortion that orders the orbitals at the face may have been missed. In our tests with a U on six faces whose ions have a choice of orbitals, shaking lowered two surface energies, by 12 and 23%.", "The slab is bare and stoichiometric. A learned potential (PET-OMat) chose its cut and starting positions, from which r²SCAN relaxed it. A reconstruction may have been missed, and no other thickness was tried.", "The values leave out spin–orbit coupling.", "The remaining notes are on the crystal's structure and ground state.", "Without a U, r²SCAN can turn an insulating oxide or halide with moments into a metal.", "r²SCAN can give a metal moments that are too large, or that the real one lacks, and can choose the wrong order."], "caution": "Some of these results are doubtful; see the notes after them.", "structure": {"cell": {"a": 6.544, "b": 6.535, "c": 6.162}, "sites": [["Cr", "4k", 0, 0, 0.2501], ["Zr", "2b", 0.5, 0, 0], ["Ta", "2c", 0.5, 0, 0.5], ["O", "4g", 0.1831, 0, 0], ["O", "4h", 0.1931, 0, 0.5], ["O", "8n", 0, 0.2982, 0.2623]], "relaxed_in": "r²SCAN", "starting_structure": "a calculated one from the Alexandria database", "slab": {"atoms": 48, "thickness_A": 13.1, "surface_cell": {"a": 6.16, "b": 6.54, "gamma": 90.0}}}, "values": {"surface_energy_J_per_m2": 0.89, "work_function_eV": 6.53, "tensile_surface_stress_averaged_over_directions_N_per_m": 1.3, "outer_atoms_move_out_from_slab_middle_A": {"O": 0.03}, "moment_within_spheres_of_topmost_atoms_μB": {"Cr": 2.12}, "their_moment_within_spheres_in_the_crystal_μB": {"Cr": 2.15}}, "ground_state": {"method": "r²SCAN", "program": "dft", "energy_above_hull_meV_per_atom": 69, "magnetic_order": "ferromagnetic"}, "notes_on_the_results": {"notes": ["In r²SCAN+U (U = 1 eV on Cr) the crystal is a metal. Here it's relaxed and cut without the U, which our slabs keep only for closed shells, or for magnets with a clear gap. The slab's d or f electrons may still have settled in other orbitals than the crystal's, which isn't checked directly.", "The remaining notes are on the crystal's structure and ground state.", "The ground state's Fermi level lies about 0.6 eV below a gap of about 0.8 eV, with 1 hole between them for every 12 atoms."]}, "run_times": {"this_property": ["The learned potential PET-OMat, first guess at the structure, which DFT may not use (12 atoms): 10 s on 4 vCPUs (Intel Xeon).", "The learned potential PET-OMat, screening and relaxations of candidate slabs, 3 runs (at most 96 atoms): from 92 s (1 face) to 6.0 min (13 faces) on 16 vCPUs (Intel Xeon), summing to 9.6 min.", "r²SCAN relaxation in a fixed cell, 3 runs (spin-polarised, cell with vacuum): from 92 s (48 atoms, 36 k-points, 6 steps) to 2.5 min (36 atoms, 48 k-points, 7 steps) on 16 vCPUs (Intel Xeon), summing to 6.3 min.", "r²SCAN single point, 6 runs (spin-polarised): from 47 s (12 atoms, 1,620 k-points) to 2.5 min (36 atoms, 108 k-points, cell with vacuum) on 16 vCPUs, summing to 8.1 min.", "Together these used 6.4 vCPU-hours.", "These runs were for 3 cuts of its faces together."]}}